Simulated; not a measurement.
{"series": "cyclo[C(CHCH)CCHCHCH]* → cyclo[C(CCH)CCHCHCH]* + H*, on the clean faces of conductors", "what_changes": "the face", "about": "These values are gathered from the members' own records, and the series may have further members that aren't given here. A pair of members is compared in the methods that have both. The methods disagree on it if two put it in opposite orders, each by more than any stated margin, and it's otherwise too close to tell if one is within that margin. Signs are counted likewise. A percentage is null where the mean size is within the margin. Agreement between methods doesn't show that they're right.", "quantities": [{"quantity": "the reaction's energy, in eV", "methods_and_checks": ["Plane-wave PAW DFT. rev-vdW-DF2 made the structures and vibrations, from starts that learned potentials proposed, and r²SCAN+rVV10, optB88-vdW and RPBE are single points on those structures. optB88-vdW is close kin to rev-vdW-DF2, so their agreement shows little, and RPBE has no dispersion, so it binds large fragments too weakly. A star marks what is adsorbed. Each fragment is alone in its cell on a clean face, where a film that grows is crowded and rough. Energies are electronic, with no zero-point energy unless they say so. Against 9 binding energies of H, O and small molecules on Ru, Rh and Ir, derived from measurements, the mean absolute error was 0.33 eV (29% of the mean size) in rev-vdW-DF2, 0.49 (43%) in r²SCAN+rVV10, 0.33 (29%) in optB88-vdW and 0.29 (25%) in RPBE. In rev-vdW-DF2, all of them were too strong. RPBE's error is mostly that of NH₃ and two alkanes, which it binds too weakly or not at all. In rev-vdW-DF2, 7 differences between them of over 0.2 eV (0.61 on average) were 25% off, and 100% had the right sign. So rev-vdW-DF2 missed our pass mark (0.2 eV and 25%, with differences under 50% off and 85% right in sign). Trends between faces are barely tested. No measured case had a halogen, a precursor or a large ligand, or was on Mo or a compound."], "members": [{"member": "Ir(211)", "rev-vdW-DF2": -0.34, "r²SCAN+rVV10": -0.49, "optB88-vdW": -0.25, "RPBE": -0.3}, {"member": "Rh(211)", "rev-vdW-DF2": -0.21, "r²SCAN+rVV10": -0.31, "optB88-vdW": -0.14, "RPBE": -0.16}], "agreement": {"margin": 0.05, "all methods but RPBE": {"on_each_member's_sign": {"agree": 2, "disagree": 0}, "on_each_pair's_order": {"agree": 1, "disagree": 0}}, "all methods": {"on_each_member's_sign": {"agree": 2, "disagree": 0}, "on_each_pair's_order": {"agree": 1, "disagree": 0}}, "r²SCAN+rVV10 against rev-vdW-DF2": {"on_each_member's_sign": {"agree": 2, "disagree": 0}, "on_each_pair's_order": {"agree": 1, "disagree": 0}, "mean_difference": -0.125, "mean_absolute_difference_as_percent_of_the_mean_size": 45.5, "mean_absolute_difference_in_changes_between_members_as_percent_of_their_mean_size": 38.5}, "optB88-vdW against rev-vdW-DF2": {"on_each_member's_sign": {"agree": 2, "disagree": 0}, "on_each_pair's_order": {"agree": 1, "disagree": 0}, "mean_difference": 0.08, "mean_absolute_difference_as_percent_of_the_mean_size": 29.1, "mean_absolute_difference_in_changes_between_members_as_percent_of_their_mean_size": 15.4}, "RPBE against rev-vdW-DF2": {"on_each_member's_sign": {"agree": 2, "disagree": 0}, "on_each_pair's_order": {"agree": 1, "disagree": 0}, "mean_difference": 0.045, "mean_absolute_difference_as_percent_of_the_mean_size": 16.4, "mean_absolute_difference_in_changes_between_members_as_percent_of_their_mean_size": 7.7}}}, {"quantity": "the barrier, as the rise from the reactants to the highest of them, the top and the products, in eV", "methods_and_checks": ["Plane-wave PAW DFT. rev-vdW-DF2 made the structures and vibrations, from starts that learned potentials proposed, and r²SCAN+rVV10, optB88-vdW and RPBE are single points on those structures. optB88-vdW is close kin to rev-vdW-DF2, so their agreement shows little, and RPBE has no dispersion, so it binds large fragments too weakly. A star marks what is adsorbed. Each fragment is alone in its cell on a clean face, where a film that grows is crowded and rough. Energies are electronic, with no zero-point energy unless they say so. Against 15 barriers of small molecules on Ru, Rh, Ir and NiAl, derived from measurements (three are those of functionals that match molecular beams, one of them RPBE), the mean absolute error was 0.41 eV (46% of the mean size) in rev-vdW-DF2, 0.50 (55%) in r²SCAN+rVV10, 0.35 (39%) in optB88-vdW and 0.16 (18%) in RPBE. On average rev-vdW-DF2 put the 7 from the gas 0.56 eV (77%) too low, the 5 splittings on the surface 0.29 eV (31%) too low and the 3 recombinations 0.28 eV (22%) too high. In rev-vdW-DF2, 29 differences between them of over 0.2 eV (0.87 on average) were 58% off, and 86% had the right sign. So rev-vdW-DF2 missed our pass mark (0.2 eV and 25%, with differences under 50% off and 85% right in sign). RPBE met it. Trends between faces are barely tested. No measured case had a halogen, a precursor or a large ligand, or was on Mo or a silicide."], "members": [{"member": "Ir(211)", "rev-vdW-DF2": 0.65, "r²SCAN+rVV10": 0.59, "optB88-vdW": 0.75, "RPBE": 0.71}, {"member": "Rh(211)", "rev-vdW-DF2": 0.47, "r²SCAN+rVV10": 0.43, "optB88-vdW": 0.56, "RPBE": 0.53}], "agreement": {"margin": 0.05, "all methods but RPBE": {"on_each_member's_sign": {"agree": 2, "disagree": 0}, "on_each_pair's_order": {"agree": 1, "disagree": 0}}, "all methods": {"on_each_member's_sign": {"agree": 2, "disagree": 0}, "on_each_pair's_order": {"agree": 1, "disagree": 0}}, "r²SCAN+rVV10 against rev-vdW-DF2": {"on_each_member's_sign": {"agree": 2, "disagree": 0}, "on_each_pair's_order": {"agree": 1, "disagree": 0}, "mean_difference": -0.05, "mean_absolute_difference_as_percent_of_the_mean_size": 8.9, "mean_absolute_difference_in_changes_between_members_as_percent_of_their_mean_size": 11.1}, "optB88-vdW against rev-vdW-DF2": {"on_each_member's_sign": {"agree": 2, "disagree": 0}, "on_each_pair's_order": {"agree": 1, "disagree": 0}, "mean_difference": 0.095, "mean_absolute_difference_as_percent_of_the_mean_size": 17.0, "mean_absolute_difference_in_changes_between_members_as_percent_of_their_mean_size": 5.6}, "RPBE against rev-vdW-DF2": {"on_each_member's_sign": {"agree": 2, "disagree": 0}, "on_each_pair's_order": {"agree": 1, "disagree": 0}, "mean_difference": 0.06, "mean_absolute_difference_as_percent_of_the_mean_size": 10.7, "mean_absolute_difference_in_changes_between_members_as_percent_of_their_mean_size": 0.0}}}]}